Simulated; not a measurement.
{"formula": "Sr3Ga4O9", "space_group": "P-1", "property": "point defect", "of": {"defect": "Ga vacancy", "site": ["Ga", "2i", 0.3906, 0.1709, 0.8006]}, "method": {"name": "r²SCAN supercell at one k-point, searched from several starting structures in PBEsol, corrected for its size, and set against HSE06's band edges", "program": "VASP 6.6.1, with our DFT code for the band edges and the permittivity, and pydefect 0.10.1 for the correction"}, "notes": ["Only the nearest neighbours are listed, so longer bonds may be left out. An element's sites are numbered in the order in which the structure lists them.", "The remaining notes are on the crystal's structure and ground state.", "The gap in r²SCAN is typically 20 to 30% too narrow, by our tests."], "caution": "Some of these results are doubtful; see the notes after them.", "structure": {"cell": {"a": 6.752, "b": 8.037, "c": 9.721, "alpha": 85.1, "beta": 72.56, "gamma": 74.36}, "sites": [["Sr", "2i", 0.0587, 0.0521, 0.1889], ["Sr", "2i", 0.1855, 0.5684, 0.177], ["Sr", "2i", 0.3132, 0.2148, 0.4605], ["Ga", "2i", 0.2511, 0.7496, 0.4434], ["Ga", "2i", 0.3355, 0.5515, 0.7336], ["Ga", "2i", 0.3906, 0.1709, 0.8006], ["Ga", "2i", 0.4388, 0.8055, 0.919], ["O", "2i", 0.0195, 0.8168, 0.3761], ["O", "2i", 0.206, 0.3734, 0.7632], ["O", "2i", 0.2171, 0.7409, 0.6383], ["O", "2i", 0.2425, 0.0155, 0.8984], ["O", "2i", 0.292, 0.2423, 0.2027], ["O", "2i", 0.3016, 0.6359, 0.9123], ["O", "2i", 0.377, 0.5223, 0.371], ["O", "2i", 0.4104, 0.801, 0.1143], ["O", "2i", 0.4368, 0.8973, 0.3849]], "relaxed_in": "r²SCAN", "starting_structure": "a calculated one from the Materials Project"}, "values": {"stable_charges": null, "transition_levels": null, "formation_energy_with_fermi_level_at_valence_band_top_eV": null, "formation_energy_with_fermi_level_in_mid_gap_eV": null}, "ground_state": {"method": "r²SCAN", "program": "our DFT code", "energy_above_hull_meV_per_atom": 0, "magnetic_order": "none"}, "notes_on_the_results": {"notes": ["Charges from +3 to −3 were calculated, in a supercell of 96 atoms whose images lie 11.8 Å apart. There, at one mean-value k-point, away from Γ, VASP relaxed 175 defect structures with PBEsol, and then, with r²SCAN, the best at each charge that the defect held. A relaxation stops, often at its first step in the second functional, once it is predicted to gain under 4 meV more in the first or 8 meV in the second, and that gain is counted. One that runs out of steps may have up to 50 meV left. The size correction (after Kumagai and Oba) uses a static permittivity of 8.3 to 10.1 by axis. Each of three sites of Ga had its own search through the charges. The numbers here are for the site Ga3, on which the defect costs least in r²SCAN, to within 0.1 eV, in mid-gap. Of the four sites that Ga has, only three were calculated.", "The band edges are HSE06's, by our DFT code, 4.6 eV apart. Aligned by the mean electrostatic potential, HSE06's valence-band top lies 0.77 eV below r²SCAN's, and its conduction-band bottom 0.33 eV above r²SCAN's, whose gap is 3.53 eV with the supercell's settings. Unless it is said below, a deep level stays put while those edges move, so its depth changes by that edge's shift.", "The defect's levels aren't settled, since at a charge of +2 a run didn't finish or didn't settle, and at a charge of +3 the whole cell rearranged. Started from the same rearrangement, the perfect supercell gains nothing that matters in PBEsol, so the rearrangement is the defect's own, and reaches too far for this cell.", "The study goes on without counting those runs of the defect, so none of the numbers below is settled. That leaves no calculated state at a charge of +2, though one there may be stable. It may lie far lower, so any formation energy below may be far too high, and any charge beyond those that were calculated is a guess. As the Fermi level rises through the gap, the defect's charge goes from +3 to +1, then 0, then −1, then −3. (+3/+1) isn't settled: at a charge of +2, a state that holds its electron may be missing. Whatever that state's energy, the charges +3 and +1 cross 0.14 eV above the valence-band top and 4.49 eV below the conduction-band bottom. The charge of +1 may not be stable at all, since the state at a charge of +2 may lie lower. (+1/0) lies 1.63 eV above the valence-band top and 3.01 eV below the conduction-band bottom. (0/−1) lies 1.63 eV above the valence-band top and 3.00 eV below the conduction-band bottom. (−1/−3) lies 2.64 eV above the valence-band top and 1.99 eV below the conduction-band bottom. It takes more than one electron at once (negative U), and there the charge −2 lies 0.18 eV higher.", "At a charge of −3, one O atom nearby moves 1.2 Å, and then has 2 Ga at 1.84 to 1.92 Å and 1 Sr at 2.60 Å, while 3 other O atoms move 0.7 to 1.1 Å. At a charge of −1, one O atom nearby moves 1.1 Å, and then has 2 Ga at 1.85 to 1.92 Å and 1 Sr at 2.63 Å, while 8 other O atoms move 0.6 to 1.0 Å, and two O have formed a bond of 1.48 Å. At a charge of 0, with one unpaired electron and 86% of the atoms' spin on four O, one O atom nearby moves 1.0 Å, and then has 1 O at 1.42 Å, while 6 other O atoms move 0.6 to 1.0 Å. At a charge of +1, one O atom nearby moves 1.0 Å, and then has 1 O at 1.48 Å, while 6 other O atoms move 0.6 to 0.9 Å, and 4 atoms have between them formed 2 O–O bonds of 1.49 Å. At a charge of +3, one O atom nearby moves 2.7 Å, into the empty site, and then has 2 O at 1.37 to 1.40 Å.", "Formation energy, not settled: 4.23 eV with the Fermi level in mid-gap (3.00 eV at the valence-band top and −2.08 eV at the conduction-band bottom), under the conditions of growth that favour the defect most, with a chemical potential, counted from the element at 0 K, of −4.06 eV for Ga, in equilibrium with O₂ gas at 1000 K and 1 bar and solid Sr₂Ga₂O₅ from the Materials Project. Under the conditions that favour it least, it costs 4.06 eV more. Where the energy is below zero, the defect would form until it had moved the Fermi level.", "At a charge of −3 the defect can capture a hole from the valence-band top, which frees 2.47 eV. Its luminescence isn't settled, since its levels aren't, so these numbers are only for information. The atoms then move, by 9.9 amu^½ Å in mass-weighted distance, and give 0.73 eV to phonons, so the emission peaks at 1.74 eV. Of that relaxation, 0.35 eV is the correction for the cell's size, mostly for the ions' polarisation beyond it. The motion and its forces are only those within the cell. By the forces that set off that motion, the phonons' mean energy is 37 meV, and so the Huang–Rhys factor is 20. That makes the band 0.39 eV wide at half its height in the cold, and 0.49 eV at 300 K. The two states' parabolas cross 1.0 eV up, which is the classical barrier to capture without light. Any error in HSE06's gap passes into these energies. This capture is at the level (−2/−3), 2.47 eV above the valence-band top and 2.17 eV below the conduction-band bottom. That isn't among the levels above, since the state at a charge of −2 misses being stable by 0.18 eV where it comes nearest. In that state, with one unpaired electron and 65% of the atoms' spin on one O, its 4 nearest O (at first 1.83 to 1.86 Å away) move by 0.1 to 0.6 Å outwards.", "At a charge of +3, +1 and −1 at least one starting structure didn't settle, or rearranged the whole cell, and is left out. At a charge of −1 or above, the vacancy's holes can bond the anions around it in many ways. So further starting structures brought those anions together, or moved one towards the empty site. The most promising new structures, if any, were also relaxed in r²SCAN, and count where it finds them clearly lower. A still lower one isn't ruled out.", "The levels on the other sites are only for information, and are from r²SCAN's energies, counted from HSE06's valence-band top. On Ga1 it costs 0.12 eV more in mid-gap, and has (+3/+2) at 0.66 eV; (+2/+1) at 0.86 eV; (+1/−1) at 2.11 eV; (−1/−2) unsettled at 2.33 eV; (−2/−3) at 3.03 eV. On Ga2 it costs 0.36 eV more in mid-gap, and has (+3/+2) at 0.40 eV; (+2/+1) at 1.42 eV; (+1/0) at 1.98 eV; (0/−1) at 2.05 eV; (−1/−3) at 2.73 eV.", "These further numbers aren't settled. Another state at a charge of +3 isn't counted, since the whole cell rearranged. If it is counted, then by r²SCAN's own states, at +3, +1, 0, −1, −2 and −3, (+3/+1) lies 0.39 eV above the valence-band top. With a calculated band mass of 0.38 free-electron masses, a hydrogen-like model would bind the electron at a charge of +2 by roughly 0.54 eV, though it doesn't hold for so tight an orbit."], "on_the_method": {"known_error": "This sort of defect wasn't checked systematically, but donors' levels deeper than 0.1 eV were 0.4 eV from measured ones on average, and anion vacancies' 0.6 eV; formation energies were 0.5 eV off for Schottky and Frenkel pairs, nearly all in halides, and a like calculation of neutral oxygen vacancies was 0.8 eV off."}}, "run_times": {"this_property": ["Our DFT code, r²SCAN single point (32 atoms, 24 k-points): 13 s on 4 vCPUs (Intel Xeon 6975P-C).", "Our DFT code, HSE06 single point with band energies (32 atoms, 12 k-points, bands at 7 k-points): 5.2 min on 16 vCPUs (AMD EPYC).", "Our DFT code, r²SCAN single point with band energies (32 atoms, 60 k-points, bands at 4 k-points): 36 s on 4 vCPUs (AMD EPYC 9R45).", "Our DFT code, r²SCAN DFPT Γ-point phonons, permittivity and Born charges with their ground state (32 atoms, 24 k-points, further k-points of its own for the field's response): 2.4 min on 16 vCPUs (AMD EPYC).", "pydefect, finite-size charge corrections, 206 runs: 1 to 4 s each on 4 vCPUs, summing to 8.3 min.", "Its runs, timed or not, include those on the perfect crystal, and any on an element, but not those behind its hull of competing phases."]}}